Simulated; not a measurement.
{"formula": "RuOF", "space_group": "P2_1/c", "property": "electric field gradients and quadrupole couplings", "method": {"name": "r²SCAN", "program": "dft", "known_error": "In our tests on 74 crystals, 83 quadrupole couplings of various elements lay typically 10% from the measured ones, and within 25% four times in five, though small ones can be far off."}, "notes": ["The gradients are for atoms at rest. Vzz is the tensor's principal value of largest size. A coupling is the size of eQVzz/h, for the isotope's tabulated quadrupole moment Q (Stone, IAEA, INDC(NDS)-0833, 2021)."], "caution": "Some of these results are doubtful; see the notes after them.", "values": {"sites": {"Ru": {"Vzz_1e21_V_per_m2": -9.88, "asymmetry": 0.29, "isotope": "101Ru", "quadrupole_coupling_size_MHz": 110, "highest_NQR_line_MHz": 32.4}, "O": {"Vzz_1e21_V_per_m2": -6.78, "asymmetry": 0.36, "Vzz_axis": "at 87° to its shortest bond (to Ru)", "isotope": "17O", "quadrupole_coupling_size_MHz": 4.19, "highest_NQR_line_MHz": 1.23}, "F": {"Vzz_1e21_V_per_m2": 11.2, "asymmetry": 0.98}}}, "structure": {"cell": {"a": 5.039, "b": 4.688, "c": 5.66, "beta": 98.92}, "sites": [["Ru", "4e", 0.2364, 0.0272, 0.3654], ["O", "4e", 0.0849, 0.1976, 0.6352], ["F", "4e", 0.4061, 0.7115, 0.6092]], "relaxed_in": "r²SCAN", "starting_structure": "a calculated one from the Open Quantum Materials Database"}, "ground_state": {"method": "r²SCAN", "program": "dft", "energy_above_hull_meV_per_atom": 105, "magnetic_order": "none"}, "notes_on_the_results": {"notes": ["By Löwdin's projections, O's p orbital along the axis of Vzz holds 1.71 electrons, and the two across it 1.54 each on average. These counts move charge from anions to cations, so they compare only between sites with like neighbours, and to about 0.03 electron. In our tests an imbalance of under 0.2 electron followed the gradient poorly.", "At Ru and F, a coarser mesh of k-points may change the gradient by up to a quarter, or by 0.04 × 10²¹ V/m² where it is small.", "Where the asymmetry is near 1, Vzz's sign and axis say little."]}, "run_times": {"this_property": ["r²SCAN single point with electric field gradients, 2 runs (12 atoms): 12 s (672 k-points) and 21 s (1,386 k-points) on 16 vCPUs (AMD EPYC).", "r²SCAN single point (12 atoms, 672 k-points): 11 s on 16 vCPUs (AMD EPYC).", "Together these used 12 vCPU-minutes."]}}